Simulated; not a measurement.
{"formula": "Ti3WC4", "space_group": "I4/mmm", "property": "plasma frequency and Fermi velocity", "method": {"name": "r²SCAN", "program": "The DFT code and BoltzTraP2 26.3.1", "known_error": "In our tests on 28 metals, its plasma frequencies missed the measured ones by 13% in the median and were mostly too high, most of all in the magnets Fe and FeSn, at 1.7 and 2.6 times the measured."}, "notes": ["BoltzTraP2 interpolated the bands from 288 irreducible k-points. The sums over the Fermi surface are at 300 K, without spin–orbit coupling. The plasma frequency is Drude's, unscreened. All electrons are taken to have one mean free path λ, which isn't calculated. Correlations that make electrons heavier are left out."], "values": {"plasma_frequency_eV": 5.22, "rms_fermi_velocity_1e5_m_per_s": 6.21, "resistivity_times_mean_free_path_1e-16_ohm_m2": 11.6, "lowest_plasma_frequency_eV": 4.11, "highest_plasma_frequency_eV": 5.69, "resistivity_times_mean_free_path_along_best_axis_1e-16_ohm_m2": 9.92, "resistivity_times_mean_free_path_along_worst_axis_1e-16_ohm_m2": 17.5}, "structure": {"cell": {"a": 4.32, "c": 8.66}, "sites": [["Ti", "2a", 0, 0, 0], ["Ti", "4d", 0, 0.5, 0.25], ["W", "2b", 0, 0, 0.5], ["C", "4c", 0, 0.5, 0], ["C", "4e", 0, 0, 0.2488]], "relaxed_in": "r²SCAN", "starting_structure": "a calculated one from the Alexandria database"}, "ground_state": {"method": "r²SCAN", "program": "dft", "energy_above_hull_meV_per_atom": 15, "magnetic_order": "none"}, "notes_on_the_results": {"notes": ["The plasma frequency is 5.69 eV in the ab plane and 4.11 along c, with a root mean square of 5.22. On their own k-mesh, these sums have 0.27 states per eV and atom at the Fermi level.", "The resistivity times λ is 9.92 × 10⁻¹⁶ Ω m² in the ab plane and 17.5 along c, with a harmonic mean of 11.6."]}, "run_times": {"this_property": ["r²SCAN single point with band energies, 2 runs (8 atoms, 600 k-points): 8 s (bands at 100 k-points) and 21 s (bands at 288 k-points) on 4 vCPUs (AMD EPYC).", "r²SCAN single point with band energies (8 atoms, 600 k-points, bands at 320 k-points): 9 s on 16 vCPUs (AMD EPYC).", "BoltzTraP2, band interpolation and Boltzmann transport, 2 runs (8 atoms, 6 bands): 7 s (288 irreducible k-points) and 8 s (100 irreducible k-points) on 4 vCPUs (AMD EPYC).", "Together these used 5.3 vCPU-minutes."]}}